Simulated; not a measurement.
{"series": "Ions by the loss of X from Al(NEt2)X, in the gas", "what_changes": "the ligand X", "about": "These values are gathered from the members' own records, and the series may have further members that aren't given here. A pair of members is compared in the methods that have both. The methods disagree on it if two put it in opposite orders, each by more than any stated margin, and it's otherwise too close to tell if one is within that margin. Signs are counted likewise. A percentage is null where the mean size is within the margin. Agreement between methods doesn't show that they're right.", "quantities": [{"quantity": "the threshold at 0 K of dissociative attachment, with the electron on what is lost, in eV", "methods_and_checks": ["A threshold is the least energy that an electron has to bring for the parts at rest, with no barrier or resonance calculated, and a negative one means that the step gives out energy. Single points in PySCF, in a triple-zeta basis with diffuse functions (quadruple zeta for CCSD(T)), on ωB97X-D3(BJ) structures, with a shared spin–orbit shift and, unless the value is vertical, zero-point energy. A member may never have been made. Each ion has the lowest form that any start reached. Other isomers weren't searched for, and may lie lower. Thresholds of attachment aren't checked against measurements."], "members": [{"member": "e⁻ + AlH(NEt2) → Al(NEt2) + H⁻ (X = H)", "ωB97M-V": 0.86, "PBE0-D3(BJ)": 1.21, "r²SCAN-D4": 1.32, "B2GP-PLYP-D3(BJ)": 1.24, "CCSD(T)": 1.05}, {"member": "e⁻ + AlMe(NEt2) → Al(NEt2) + CH3⁻ (X = Me)", "ωB97M-V": 1.49, "PBE0-D3(BJ)": 1.81, "r²SCAN-D4": 1.89, "B2GP-PLYP-D3(BJ)": 1.7, "CCSD(T)": 1.61}, {"member": "e⁻ + AlCl(NEt2) → Al(NEt2) + Cl⁻ (X = Cl)", "ωB97M-V": -0.38, "PBE0-D3(BJ)": -0.09, "r²SCAN-D4": 0.08, "B2GP-PLYP-D3(BJ)": -0.15, "CCSD(T)": -0.21}, {"member": "e⁻ + Al(NEt2)2 → Al(NEt2) + NEt2⁻ (X = NEt2, diethylamido)", "ωB97M-V": 1.11, "PBE0-D3(BJ)": 1.35, "r²SCAN-D4": 1.42, "B2GP-PLYP-D3(BJ)": 1.32}], "agreement": {"margin": 0.05, "all methods": {"on_each_member's_sign": {"agree": 3, "disagree": 1}, "on_each_pair's_order": {"agree": 6, "disagree": 0}}, "PBE0-D3(BJ) against ωB97M-V": {"on_each_member's_sign": {"agree": 4, "disagree": 0}, "on_each_pair's_order": {"agree": 6, "disagree": 0}, "mean_difference": 0.3, "mean_absolute_difference_as_percent_of_the_mean_size": 31.3, "mean_absolute_difference_in_changes_between_members_as_percent_of_their_mean_size": 6.1}, "r²SCAN-D4 against ωB97M-V": {"on_each_member's_sign": {"agree": 3, "disagree": 1}, "on_each_pair's_order": {"agree": 6, "disagree": 0}, "mean_difference": 0.407, "mean_absolute_difference_as_percent_of_the_mean_size": 42.4, "mean_absolute_difference_in_changes_between_members_as_percent_of_their_mean_size": 8.7}, "B2GP-PLYP-D3(BJ) against ωB97M-V": {"on_each_member's_sign": {"agree": 4, "disagree": 0}, "on_each_pair's_order": {"agree": 6, "disagree": 0}, "mean_difference": 0.258, "mean_absolute_difference_as_percent_of_the_mean_size": 26.8, "mean_absolute_difference_in_changes_between_members_as_percent_of_their_mean_size": 9.0}, "CCSD(T) against ωB97M-V": {"on_each_member's_sign": {"agree": 3, "disagree": 0}, "on_each_pair's_order": {"agree": 3, "disagree": 0}, "mean_difference": 0.16, "mean_absolute_difference_as_percent_of_the_mean_size": 17.6, "mean_absolute_difference_in_changes_between_members_as_percent_of_their_mean_size": 3.7}}}, {"quantity": "the threshold at 0 K of dissociative ionisation, in eV", "methods_and_checks": ["A threshold is the least energy that an electron has to bring for the parts at rest, with no barrier or resonance calculated, and a negative one means that the step gives out energy. Single points in PySCF, in a triple-zeta basis with diffuse functions (quadruple zeta for CCSD(T)), on ωB97X-D3(BJ) structures, with a shared spin–orbit shift and, unless the value is vertical, zero-point energy. A member may never have been made. Each ion has the lowest form that any start reached. Other isomers weren't searched for, and may lie lower. The check that follows covers only the members that are marked as within it. On 16 measured thresholds of dissociative ionisation (of halomethanes, three hydrides and three carbonyls), ωB97M-V is off by a mean of 0.25 eV (2.1%), which passes the limit of 3% that was set beforehand, as do its trends."], "members": [{"member": "e⁻ + AlH(NEt2) → Al(NEt2)⁺ + H + 2 e⁻ (X = H)", "ωB97M-V": 9.29, "PBE0-D3(BJ)": 9.27, "r²SCAN-D4": 9.34, "B2GP-PLYP-D3(BJ)": 9.31, "CCSD(T)": 9.46}, {"member": "e⁻ + AlMe(NEt2) → Al(NEt2)⁺ + CH3 + 2 e⁻ (X = Me)", "ωB97M-V": 9.21, "PBE0-D3(BJ)": 9.21, "r²SCAN-D4": 9.11, "B2GP-PLYP-D3(BJ)": 9.21, "CCSD(T)": 9.35}, {"member": "e⁻ + AlCl(NEt2) → Al(NEt2)⁺ + Cl + 2 e⁻ (X = Cl)", "ωB97M-V": 10.87, "PBE0-D3(BJ)": 10.9, "r²SCAN-D4": 10.99, "B2GP-PLYP-D3(BJ)": 10.91, "CCSD(T)": 11.01}, {"member": "e⁻ + Al(NEt2)2 → Al(NEt2)⁺ + NEt2 + 2 e⁻ (X = NEt2, diethylamido)", "ωB97M-V": 9.44, "PBE0-D3(BJ)": 9.4, "r²SCAN-D4": 9.36, "B2GP-PLYP-D3(BJ)": 9.55}], "agreement": {"margin": 0.05, "all methods": {"on_each_member's_sign": {"agree": 4, "disagree": 0}, "on_each_pair's_order": {"agree": 5, "disagree": 0, "too_close_to_tell": 1}}, "PBE0-D3(BJ) against ωB97M-V": {"on_each_member's_sign": {"agree": 4, "disagree": 0}, "on_each_pair's_order": {"agree": 6, "disagree": 0}, "mean_difference": -0.0075, "mean_absolute_difference_as_percent_of_the_mean_size": 0.2, "mean_absolute_difference_in_changes_between_members_as_percent_of_their_mean_size": 4.5}, "r²SCAN-D4 against ωB97M-V": {"on_each_member's_sign": {"agree": 4, "disagree": 0}, "on_each_pair's_order": {"agree": 5, "disagree": 0, "too_close_to_tell": 1}, "mean_difference": -0.0025, "mean_absolute_difference_as_percent_of_the_mean_size": 0.9, "mean_absolute_difference_in_changes_between_members_as_percent_of_their_mean_size": 15.4}, "B2GP-PLYP-D3(BJ) against ωB97M-V": {"on_each_member's_sign": {"agree": 4, "disagree": 0}, "on_each_pair's_order": {"agree": 6, "disagree": 0}, "mean_difference": 0.0425, "mean_absolute_difference_as_percent_of_the_mean_size": 0.4, "mean_absolute_difference_in_changes_between_members_as_percent_of_their_mean_size": 6.8}, "CCSD(T) against ωB97M-V": {"on_each_member's_sign": {"agree": 3, "disagree": 0}, "on_each_pair's_order": {"agree": 3, "disagree": 0}, "mean_difference": 0.15, "mean_absolute_difference_as_percent_of_the_mean_size": 1.5, "mean_absolute_difference_in_changes_between_members_as_percent_of_their_mean_size": 1.8}}}]}